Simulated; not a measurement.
{"material": "amorphous SiO₂/largely crystalline HfO₂ with an oxide layer of 75% La and 25% Ac", "family": "dipole layers between amorphous silica and largely crystalline hafnia", "design": {"dopant": "Ac", "codopant": "La", "share": 75}, "added_cations_1e14_per_cm2": {"Ac": 1.81, "La": 5.44}, "method": "Learned potentials made this structure. NEP89 quenched the two films, and PET-MAD relaxed them, and then, with every mass set to 25 u, melted the middle of the stack at 5000 K, held it at 3200 K for 4.5 ps, cooled it to 1400 K in 9 ps and then to 100 K, and relaxed it. r²SCAN at 500 eV (PAW, Γ point, dipole correction) then relaxed it for up to 12 steps, towards 0.12 eV/Å. Atoms tagged 0 stayed where the potentials put them, and those tagged 2 moved as one body. The undoped stacks' and crystalline oxides' values were calculated beforehand in the DFT code, with the same PAW files. A threshold shift is the vacuum step of a blank, which is the same stack with a layer of HfO₂, less this stack's.", "check_against_measurements": "This method missed its check: for six elements, differences between mean shifts were 0.32 V off, where 0.25 was allowed and predicting no change gives 0.44. That supports a large change's direction, and not its size. The other quantities are unchecked. No measured shift was compared for Ac.", "limits": "There is no silicon channel, gate metal or fixed charge, and the layer was put at the interface by hand. The potentials have no explicit long-range electrostatics. PET-MAD's energies favour large dipoles more than r²SCAN's do, so it probably exaggerates differences between layers. The slab's free faces can set its gap. The melt's height is fixed by an assumed volume for each oxide, which the added thickness mostly repeats.", "note": "This is one small glass. Its step scatters from glass to glass by 0.6 to 1.2 V, depending on the layer, so only the mean of many is a prediction. A state's shares are as the DFT code divides it among the atoms, and another division would give other shares.", "zero_of_the_shifts": "The blank only adds HfO₂ to HfO₂, which should shift nothing, yet its vacuum step lies 0.26 ± 0.05 V from that of the stack with no layer, for an unknown cause. So the zero of these shifts is unsure by about that much, and those from the blank were mostly more negative than the measured ones.", "threshold_shift_of_all_cells_V": {"mean": -0.598, "standard_error": 0.068, "cells": 128, "mean_from_the_stack_with_no_layer": -0.333}, "r2SCAN": {"vacuum_step_hafnia_less_silica_eV": 0.774, "slab_gap_eV": 3.166, "highest_filled_state_shares": {"O": 0.95, "Si": 0.0, "Hf": 0.05, "La": 0.0, "Ac": 0.0}, "lowest_empty_state_shares": {"O": 0.63, "Si": 0.35, "Hf": 0.0, "La": 0.01, "Ac": 0.01}, "threshold_shift_V": -2.418, "largest_force_left_eV_per_angstrom": 0.041, "dopants": {"Ac": {"effective_coordination_number": 6.06, "oxygen_bond_angstrom": 2.524, "share_of_its_oxygens_on_Si": 0.77, "share_of_its_oxygens_on_Hf": 0.15}, "La": {"effective_coordination_number": 4.98, "oxygen_bond_angstrom": 2.402, "share_of_its_oxygens_on_Si": 0.36, "share_of_its_oxygens_on_Hf": 0.59}}, "Si_O_Si_bridges": 42, "oxygens_on_one_Si": 11, "O_O_bonds": 0}, "structure_from_the_learned_potentials": {"cell_angstrom": [10.5, 10.5, 29.0], "elements": "O Si Si O O Si Si O O Si O O Si O O O O O Si O O O O O O O O O Si O O Si O O O Si Si O O O Si O O O Si O O Si O O Si Si Si O Si O O O O Si O O Si Si Si O Si Si O O O O O O Hf O Hf Hf O O O O Hf Hf O Hf O O O O O O Hf Hf O O Hf Hf O O Hf O O Hf Hf O O O O Hf Hf O O Hf O O Hf O O O O O Hf O O Hf O Hf O Hf O O O O Hf O O O Hf O O O O Hf O O O O O O O La O O La La O O Ac La La O Ac La", "tags": "01110100000101101000111101010101000000001111011110100011100101011101100111221122212122111222121122112212222111121121112212121211122222121122112111111111111111111111", "positions_angstrom": [[0.079, 10.281, 7.379], [8.704, 3.871, 10.892], [5.901, 4.528, 11.098], [1.081, 3.585, 9.57], [1.404, 2.57, 7.175], [6.729, 3.24, 8.794], [5.028, 10.358, 6.744], [2.867, 2.865, 5.065], [10.083, 4.404, 7.399], [9.795, 4.608, 5.788], [2.537, 8.238, 8.148], [8.206, 3.341, 9.435], [1.362, 2.436, 5.554], [9.18, 10.258, 11.57], [4.625, 0.34, 10.811], [9.0, 10.304, 5.22], [5.178, 5.895, 11.553], [5.268, 10.115, 8.323], [1.043, 3.939, 7.975], [8.203, 4.44, 5.436], [8.879, 9.191, 9.129], [2.824, 6.864, 11.705], [0.891, 1.501, 11.416], [0.722, 8.274, 10.16], [4.459, 1.349, 6.44], [9.04, 0.15, 16.648], [0.972, 0.906, 5.164], [4.616, 8.184, 10.134], [0.024, 10.211, 5.742], [3.412, 7.608, 16.006], [4.045, 9.175, 6.21], [4.681, 1.941, 10.544], [6.815, 3.069, 7.219], [0.403, 8.743, 5.22], [2.076, 5.134, 7.58], [9.358, 0.05, 8.432], [3.682, 5.298, 7.802], [0.218, 3.483, 5.027], [10.279, 6.094, 5.338], [7.656, 1.917, 5.101], [4.01, 6.747, 10.662], [7.541, 9.315, 14.905], [8.539, 7.74, 11.463], [3.157, 2.402, 10.34], [0.621, 7.326, 5.961], [3.722, 5.731, 9.392], [5.244, 3.093, 11.606], [5.312, 9.642, 9.907], [6.802, 9.556, 10.531], [2.228, 7.192, 5.75], [8.15, 0.252, 15.276], [4.264, 2.882, 5.911], [7.805, 0.562, 5.965], [8.265, 0.832, 7.51], [9.834, 1.163, 11.124], [5.745, 2.057, 9.317], [6.031, 4.564, 9.468], [6.435, 10.212, 5.961], [4.238, 3.925, 7.169], [1.208, 3.895, 13.85], [4.31, 6.599, 7.049], [1.73, 3.736, 12.253], [3.308, 7.849, 6.759], [1.699, 2.833, 10.895], [1.053, 8.116, 8.683], [9.821, 1.129, 9.503], [7.058, 3.302, 5.649], [8.354, 9.11, 10.702], [10.089, 3.958, 14.056], [5.545, 3.432, 5.032], [0.199, 7.421, 7.545], [9.826, 4.944, 10.996], [9.743, 7.204, 20.379], [1.798, 2.878, 14.95], [4.206, 3.798, 22.447], [0.324, 3.8, 23.922], [5.464, 9.004, 19.841], [2.948, 7.327, 17.927], [5.622, 5.552, 21.964], [3.092, 5.547, 22.159], [2.766, 0.296, 23.97], [6.849, 1.238, 15.393], [6.87, 2.046, 23.548], [0.596, 5.476, 19.802], [8.343, 5.548, 22.16], [6.871, 9.046, 23.548], [7.415, 1.965, 19.39], [1.686, 0.27, 19.953], [7.56, 5.286, 19.597], [8.015, 7.296, 23.971], [5.575, 3.8, 23.919], [5.619, 2.05, 21.962], [6.264, 5.18, 16.618], [1.621, 9.045, 23.549], [9.682, 2.132, 18.256], [1.711, 3.808, 19.602], [1.621, 5.546, 23.55], [4.207, 7.298, 22.449], [9.406, 8.873, 18.537], [6.69, 5.372, 14.586], [1.62, 2.047, 23.548], [0.325, 0.3, 23.921], [1.661, 1.772, 17.864], [9.458, 3.797, 22.448], [9.457, 7.299, 22.448], [0.324, 7.302, 23.924], [0.37, 2.051, 21.964], [3.003, 0.138, 16.225], [9.673, 0.298, 20.273], [8.351, 7.114, 18.795], [5.586, 5.636, 19.83], [3.093, 9.046, 22.16], [1.761, 5.721, 17.434], [8.299, 3.678, 18.601], [8.016, 0.296, 23.97], [9.712, 5.533, 18.283], [8.519, 0.311, 18.596], [4.564, 3.866, 20.319], [2.765, 7.294, 23.972], [3.092, 2.049, 22.158], [6.793, 7.522, 19.917], [8.342, 9.048, 22.159], [2.98, 0.213, 18.342], [2.767, 3.796, 23.973], [1.69, 7.181, 19.712], [9.456, 0.298, 22.446], [4.51, 0.338, 20.28], [5.465, 2.157, 19.702], [9.698, 3.751, 20.297], [4.206, 0.298, 22.447], [5.574, 0.302, 23.92], [0.372, 5.552, 21.965], [8.343, 2.048, 22.158], [5.574, 7.301, 23.923], [0.541, 8.945, 19.781], [0.371, 9.051, 21.964], [4.651, 6.019, 18.05], [1.623, 5.447, 14.167], [6.871, 5.546, 23.549], [5.621, 9.05, 21.965], [4.341, 7.283, 20.336], [7.384, 6.826, 17.024], [8.017, 3.796, 23.972], [0.595, 2.091, 19.742], [8.966, 2.433, 11.681], [9.25, 1.025, 14.332], [4.505, 4.573, 15.778], [6.109, 3.849, 18.228], [5.214, 8.087, 14.018], [8.135, 4.089, 16.542], [6.75, 9.964, 18.645], [10.249, 5.726, 15.929], [4.266, 9.03, 18.192], [9.689, 7.001, 14.193], [0.841, 0.921, 15.866], [7.42, 7.426, 13.673], [1.642, 9.059, 18.014], [4.333, 1.761, 18.138], [0.357, 6.711, 12.114], [5.008, 9.494, 15.795], [3.14, 3.735, 17.438], [7.395, 4.466, 11.747], [7.818, 3.121, 14.215], [3.922, 6.24, 14.223]]}, "structure_after_r2SCAN": {"cell_angstrom": [10.5, 10.5, 29.0], "elements": "O Si Si O O Si Si O O Si O O Si O O O O O Si O O O O O O O O O Si O O Si O O O Si Si O O O Si O O O Si O O Si O O Si Si Si O Si O O O O Si O O Si Si Si O Si Si O O O O O O Hf O Hf Hf O O O O Hf Hf O Hf O O O O O O Hf Hf O O Hf Hf O O Hf O O Hf Hf O O O O Hf Hf O O Hf O O Hf O O O O O Hf O O Hf O Hf O Hf O O O O Hf O O O Hf O O O O Hf O O O O O O O La O O La La O O Ac La La O Ac La", "tags": "01110100000101101000111101010101000000001111011110100011100101011101100111221122212122111222121122112212222111121121112212121211122222121122112111111111111111111111", "positions_angstrom": [[0.079, 10.281, 7.379], [8.818, 3.966, 10.754], [5.971, 4.536, 11.056], [1.112, 3.544, 9.535], [1.404, 2.57, 7.175], [6.783, 3.223, 8.79], [5.028, 10.358, 6.744], [2.867, 2.865, 5.065], [10.083, 4.404, 7.399], [9.795, 4.608, 5.788], [2.537, 8.238, 8.148], [8.278, 3.359, 9.34], [1.362, 2.436, 5.554], [9.204, 10.347, 11.531], [4.656, 0.344, 10.817], [9.0, 10.304, 5.22], [5.246, 5.9, 11.493], [5.268, 10.115, 8.323], [1.043, 3.939, 7.975], [8.203, 4.44, 5.436], [8.879, 9.196, 9.119], [2.915, 6.947, 11.666], [1.011, 1.473, 11.341], [0.74, 8.385, 10.148], [4.459, 1.349, 6.44], [9.223, 0.235, 16.452], [0.972, 0.906, 5.164], [4.706, 8.175, 10.071], [0.024, 10.211, 5.742], [3.516, 7.692, 15.897], [4.045, 9.175, 6.21], [4.759, 1.941, 10.535], [6.815, 3.069, 7.219], [0.403, 8.743, 5.22], [2.076, 5.134, 7.58], [9.358, 0.05, 8.432], [3.682, 5.298, 7.802], [0.218, 3.483, 5.027], [10.279, 6.094, 5.338], [7.656, 1.917, 5.101], [4.085, 6.762, 10.629], [7.646, 9.511, 14.744], [8.591, 7.8, 11.473], [3.256, 2.423, 10.239], [0.621, 7.326, 5.961], [3.744, 5.733, 9.378], [5.315, 3.107, 11.586], [5.358, 9.654, 9.911], [6.845, 9.614, 10.521], [2.228, 7.192, 5.75], [8.311, 0.416, 15.112], [4.264, 2.882, 5.911], [7.805, 0.562, 5.965], [8.265, 0.832, 7.51], [9.927, 1.214, 11.08], [5.86, 2.01, 9.336], [6.046, 4.535, 9.422], [6.435, 10.212, 5.961], [4.238, 3.925, 7.169], [1.309, 3.992, 13.693], [4.31, 6.599, 7.049], [1.848, 3.786, 12.118], [3.308, 7.849, 6.759], [1.8, 2.817, 10.826], [1.05, 8.138, 8.682], [9.881, 1.141, 9.458], [7.058, 3.302, 5.649], [8.394, 9.16, 10.71], [10.199, 4.236, 13.746], [5.545, 3.432, 5.032], [0.199, 7.421, 7.545], [9.87, 5.107, 10.71], [9.928, 7.323, 20.148], [1.795, 2.928, 14.774], [4.407, 3.925, 22.225], [0.525, 3.928, 23.699], [5.68, 9.136, 19.635], [3.181, 7.469, 17.853], [5.823, 5.68, 21.742], [3.293, 5.675, 21.937], [2.967, 0.424, 23.747], [7.022, 1.402, 15.289], [7.071, 2.174, 23.325], [0.827, 5.626, 19.561], [8.544, 5.675, 21.937], [7.072, 9.174, 23.325], [7.648, 2.09, 19.196], [1.889, 0.402, 19.8], [7.762, 5.421, 19.36], [8.216, 7.423, 23.749], [5.776, 3.928, 23.697], [5.82, 2.178, 21.74], [6.445, 5.298, 16.46], [1.822, 9.172, 23.326], [9.9, 2.243, 18.01], [1.91, 3.919, 19.5], [1.822, 5.674, 23.327], [4.408, 7.425, 22.226], [9.609, 9.007, 18.33], [6.764, 5.478, 14.414], [1.822, 2.174, 23.325], [0.526, 0.428, 23.698], [1.902, 1.912, 17.733], [9.659, 3.925, 22.225], [9.658, 7.426, 22.225], [0.525, 7.429, 23.701], [0.571, 2.179, 21.741], [3.18, 0.269, 16.059], [9.867, 0.429, 20.062], [8.547, 7.255, 18.571], [5.808, 5.758, 19.634], [3.294, 9.174, 21.937], [1.942, 5.827, 17.491], [8.517, 3.797, 18.396], [8.217, 0.424, 23.748], [9.887, 5.668, 18.078], [8.721, 0.439, 18.393], [4.757, 3.98, 20.076], [2.966, 7.422, 23.75], [3.293, 2.177, 21.936], [6.991, 7.641, 19.694], [8.544, 9.176, 21.937], [3.192, 0.352, 18.206], [2.968, 3.924, 23.75], [1.893, 7.357, 19.605], [9.657, 0.426, 22.224], [4.698, 0.458, 20.067], [5.703, 2.272, 19.501], [9.888, 3.878, 20.061], [4.407, 0.426, 22.224], [5.775, 0.429, 23.698], [0.573, 5.679, 21.742], [8.544, 2.176, 21.935], [5.775, 7.428, 23.7], [0.733, 9.087, 19.597], [0.572, 9.178, 21.741], [4.9, 6.152, 17.844], [1.826, 5.499, 14.061], [7.072, 5.674, 23.326], [5.822, 9.178, 21.742], [4.525, 7.413, 20.077], [7.585, 6.967, 16.77], [8.218, 3.924, 23.749], [0.79, 2.222, 19.557], [9.152, 2.563, 11.57], [9.4, 1.167, 14.147], [4.669, 4.647, 15.667], [6.313, 3.946, 18.053], [5.372, 8.202, 13.898], [8.331, 4.232, 16.347], [6.949, 10.111, 18.454], [10.491, 5.828, 15.812], [4.488, 9.167, 17.99], [9.925, 7.224, 14.201], [0.996, 0.98, 15.762], [7.608, 7.539, 13.718], [1.867, 9.195, 17.864], [4.584, 1.847, 17.938], [0.45, 6.725, 12.089], [5.169, 9.67, 15.63], [3.398, 3.854, 17.409], [7.491, 4.499, 11.623], [7.952, 3.264, 14.064], [4.095, 6.344, 14.135]]}, "run_times": ["melt and quench of 2 cells with the learned potential PET-MAD, 64 runs (164 atoms): 1,995 to 6,386 s each on 4 vCPUs (AMD EPYC, Intel Xeon).", "r²SCAN relaxation, 128 runs (164 atoms): 280 to 3,078 s each on 16 vCPUs (AMD EPYC, Intel Xeon).", "HSE06 single point, 4 runs (164 atoms): 790 to 1,304 s each on 16 vCPUs (AMD EPYC, Intel Xeon)."]}